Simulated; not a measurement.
{"formula": "Na3Y3NpTe8", "space_group": "R-3m", "property": "magnetic ordering temperature, exchange couplings and magnons", "method": {"name": "r²SCAN linear response, with a classical Monte Carlo", "program": "The DFT code and UppASD 6.0.2", "known_error": "Our tests had too few crystals with such spins to give its error."}, "notes": ["These values belong to the calculated collinear order, which may well not be the real one, and another order would have others.", "The spins are turned slightly, with all the electrons free to relax, and the energy is mapped on E = −Σ J e·e over pairs of unit vectors, so a positive J favours parallel spins.", "The response is on a k-mesh of 64 points, with 162 empty bands and a smearing of 0.05 eV.", "The Curie–Weiss temperature is much rougher than an ordering temperature, and can have the wrong sign where couplings compete.", "With the same couplings, quantum spins S would have mean-field and Curie–Weiss temperatures (S + 1)/S times as large as these classical ones.", "The remaining notes are on the crystal's structure and ground state.", "A partly filled 5f shell has several states in r²SCAN, and a calculation can end in one that is up to 0.1 eV per atom above the lowest, with another gap and another ranking of the magnetic orders.", "The ground state's moments on neptunium are the spins alone, without the orbital moments that spin–orbit coupling brings. The real moments on neptunium, and their order, may be quite different, or they may vanish.", "With moments on an open 5f shell, the gap in r²SCAN+rVV10 was typically one to two thirds of HSE06's in our tests, both without spin–orbit coupling, which may narrow them.", "With spin–orbit coupling a gap in r²SCAN+rVV10 is usually too narrow, so it needn't be nearer the real one than the gap without.", "r²SCAN+rVV10 can choose the wrong magnetic order, or give one to a crystal that really has none."], "caution": "Some of these results are doubtful; see the notes after them.", "values": {"curie_temperature_K": null}, "structure": {"cell": {"a": 8.777, "c": 22.244}, "sites": [["Na", "9d", 0.5, 0, 0.5], ["Y", "9e", 0.5, 0, 0], ["Np", "3a", 0, 0, 0], ["Te", "6c", 0, 0, 0.2544], ["Te", "18h", 0.1667, 0.8333, 0.0783]], "relaxed_in": "r²SCAN+rVV10", "starting_structure": "a calculated one from the Alexandria database"}, "ground_state": {"method": "r²SCAN+rVV10", "program": "dft", "energy_above_hull_meV_per_atom": 41, "magnetic_order": "ferromagnetic", "kind_of_order_is_decided_in_this_method": false}, "notes_on_the_results": {"notes": ["Because of the f moments of Np, none of the figures below is given as a value.", "In this calculation it is an insulator. Its spins are Np 3.00 μB, with what they induce around them. Spin–orbit coupling is left out, and the functional describes the f moments of Np badly, so what follows may be far from the truth.", "The chief couplings in meV, each with the first atom's number of such neighbours: Np–Np −1.52 (6 at 8.78 Å), −0.49 (6 at 8.98 Å).", "All of one atom's couplings add up to: Np −10.2 meV. The model fades them out between 7 and 14 Å, and each sum is of the faded ones, though the chief couplings are given whole.", "Cooled in UppASD, the model ends in a spiral or canted state, 7.1 meV per spin below this order. In that state the Np–Np pairs at 8.78 Å that are parallel in this order have a mean cosine of −0.48, and the Np–Np pairs at 8.98 Å that are parallel in this order have a mean cosine of −0.13.", "In a classical Monte Carlo (UppASD) the cooled state orders at 5.0 K, against 15 K in mean field. That state isn't the collinear order that was calculated. Couplings from small turns may not hold so far from the calculated order, so they suggest only that turning some spins would lower it. In one direction the order has next to no stiffness, so the Monte Carlo's figure depends much on the shape of the sample that was simulated, and isn't given as a value. The Curie–Weiss temperature is −39 K for these classical spins.", "In our tests this response put near neighbours' couplings up to about 4 meV too far in favour of the order that it started from. With couplings as weak as these, that can decide whether the order is stable, and raise its temperature and its magnons' energies and speeds.", "The remaining notes are on the crystal's structure and ground state.", "The magnetic order is undecided, since the states that were compared may fill their orbitals differently."]}, "run_times": {"this_property": ["r²SCAN single point (15 atoms, 3×3×3 k-mesh, spin-polarised, light settings): 56 s on 4 vCPUs (Intel Xeon).", "r²SCAN single point with exchange couplings (15 atoms, 4×4×4 k-mesh, spin-polarised): 4.2 min on 16 vCPUs (Intel Xeon).", "UppASD, classical Heisenberg Monte Carlo temperature scan with the model's ground state (1 spin and 9 couplings per cell, supercells of some thousands of spins): 20 s on 16 vCPUs (AMD EPYC).", "Together these used 77 vCPU-minutes."]}}